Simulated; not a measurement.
{"formula": "RaVS3", "space_group": "Cmc2_1", "property": "band gap", "method": {"name": "HSE06, without phonons or spin–orbit coupling, but for the values that name the coupling", "program": "dft", "known_error": "In our tests on 44 magnetic insulators of 3d metals, HSE06 missed the measured gap, mostly an edge of absorption, by 0.7 eV on average, and was usually too wide."}, "notes": ["The least direct gap is taken within one spin.", "HSE06's band edges were sought on its k-mesh, at points where the ground state's bands lie at or near their edges, and where its own levels pointed to a narrower gap. So a place that symmetry doesn't fix is usually taken from those bands, and is only rough.", "HSE06 can open a false gap in a magnetic chalcogenide, pnictide or intermetallic compound of V, Cr, Fe, Co or Ni that is really a metal, or make a real gap far too wide: in one of our tests three times the measured one.", "That is with the moments along c, and is only an estimate, since a magnet's band edges may be other states in the two methods.", "Coordinates of k are in the reciprocal axes of the conventional cell.", "The remaining notes are on the crystal's structure and ground state.", "Nearly all the compounds of Ra from which the hull is built are copies of like elements' compounds, so a missing competing phase is likelier than usual.", "r²SCAN can choose the wrong magnetic order, or give one to a crystal that really has none."], "caution": "The crystal's structure or ground state is in some doubt; see the notes after the results.", "structure": {"cell": {"a": 6.924, "b": 12.075, "c": 5.818}, "sites": [["Ra", "4a", 0, 0.1658, 0], ["V", "4a", 0, 0.4606, 0.3047], ["S", "4a", 0, 0.3072, 0.4908], ["S", "8b", 0.2286, 0.4356, 1.0075]], "relaxed_in": "r²SCAN", "starting_structure": "a guess, made by putting other elements into another crystal's structure, with its cell estimated from like compounds, by learned potentials and a fit to DFT's volumes"}, "values": {"band_gap_eV": 1.95, "gap_type": "indirect", "valence_top_at": "Γ", "conduction_bottom_at": "near k = (0, 0, 0.25)", "least_direct_gap_eV": 1.98, "least_direct_gap_at": "Γ", "band_gap_with_spin_orbit_eV": 1.95}, "ground_state": {"method": "r²SCAN", "program": "dft", "energy_above_hull_meV_per_atom": 0, "band_gap_eV": 0.68, "band_gap_with_spin_orbit_eV": 0.68, "magnetic_order": "ferromagnetic", "kind_of_order_is_decided_in_this_method": false}, "notes_on_the_results": {"notes": ["At their nearest, the two edges' k-points lie 0.27 Å⁻¹ apart.", "Both edges belong to the majority spin.", "Spin–orbit coupling doesn't change the gap in r²SCAN on this structure, and so is taken not to change HSE06's.", "The remaining notes are on the crystal's structure and ground state.", "The magnetic order is undecided, since the lowest states are too close to rank with confidence.", "The gap depends on the order: in r²SCAN and on the same k-points, another state, with opposed spins and no net moment, has a gap that is 0.05 eV wider."]}, "run_times": {"this_property": ["HSE06 single point with band energies (10 atoms, 36 k-points, bands at 9 k-points, spin-polarised): 96 s on 16 vCPUs (Intel Xeon)."]}}